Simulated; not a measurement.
{"formula": "Nb6PdPt", "space_group": "Pm-3", "property": "optical response and colour of a metal", "method": {"name": "r²SCAN", "program": "dft", "known_error": "In our tests on 21 metals, its reflectance near 633 nm missed the measured one by 4 percentage points in the median, but by 19 to 28 in copper, TiN and AuAl₂, and in an earlier test by 38 in VN."}, "notes": ["The spectrum is that of independent particles, without local fields or spin–orbit coupling. The free electrons' damping isn't calculated, but taken as 0.1 eV. The transitions between bands are smeared by 0.1 eV, and their lifetimes, which would smooth peaks and dips, are left out.", "A reflectance is a flat surface's at normal incidence, and the colour is that of its mirror reflection in daylight. They and ε are means over polarisations. The film is free-standing and has that mean ε, and the sunlight is AM1.5G. The sphere is far smaller than the wavelength, and a value for a range is a mean over photon energy. The dip is the lowest clear local minimum from 390 to 750 nm, and its place is only rough.", "The lowest plasmon is taken as the first energy at which ε₁ rises through zero with an ε₂ under 2, or under 5 if that zero is sharp. The strongest peak of energy loss can lie far higher. Over 8 eV ε₁ often grazes zero, so the plasmon can be many eV wide, and another zero could have counted. Its energy hasn't been tested against measurement."], "structure": {"cell": {"a": 5.173}, "sites": [["Nb", "6f", 0.2514, 0, 0.5], ["Pd", "1a", 0, 0, 0], ["Pt", "1b", 0.5, 0.5, 0.5]], "relaxed_in": "r²SCAN", "starting_structure": "a calculated one from the Materials Project"}, "values": {"unscreened_plasma_energy_of_free_electrons_eV": 2.84, "lowest_plasmon_eV": 13.94, "interband_onset_eV": null, "reflectance_percent": {"450 nm": 65, "550 nm": 66, "633 nm": 65, "650 nm": 65}, "permittivity_at_633_nm": {"ε1": -6.0, "ε2": 35}, "dip_in_reflectance": {"wavelength_nm": 580, "reflectance_percent": 64}, "interband_ε2": {"0.5 eV": 120, "0.75 eV": 87, "1 eV": 70, "1.25 eV": 54, "1.5 eV": 50, "2 eV": 35, "3 eV": 17, "5 eV": 12}, "plasmonic_quality_−ε1/ε2_at_633_nm": 0.17, "colour_CIELAB": {"L*": 85, "a*": -2, "b*": -1, "C*": 2}, "sunlight_absorbed_by_an_opaque_piece_percent": 32, "daylight_through_a_10_nm_film_percent": 11, "absorption_of_a_small_sphere_in_water_um2_per_um3": {"400 to 700 nm": 9.6, "700 to 1350 nm": 2.8}, "mean_interband_ε2_from_800_to_2500_nm": 72}, "ground_state": {"method": "r²SCAN", "program": "dft", "energy_above_hull_meV_per_atom": 24, "magnetic_order": "none"}, "notes_on_the_results": {"notes": ["The mean ε₁ first rises through zero at 0.65 eV, but with an ε₂ of 100 that is too damped to count as a plasmon. The lowest zero that is sharp, or has little loss, is the plasmon at 13.94 eV.", "Up to 8 eV, the mean ε₂ of the transitions between bands has a local peak of 14 at 4.3 eV. It is already over 1 at 0.3 eV, the lowest energy that is looked at, so no onset is given. A clear window, in which it stays under 1 just above the plasmon, is looked for only where the plasmon lies under 5 eV.", "Between 0.5 and 5 eV, a small sphere of it in water absorbs with its most prominent peak at 3.72 eV, where its cross-section for each volume is 39 μm² per μm³ and ε is −2.5 + 10i. The sphere's plasmon needs ε₁ near −3.5 and a small ε₂."]}, "run_times": {"this_property": ["r²SCAN single point with independent-particle optics (8 atoms, 432 k-points, 141 bands, k·p interpolation between the k-points): 70 s on 4 vCPUs (AMD EPYC)."]}}